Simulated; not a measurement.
{"formula": "HfB2O5", "space_group": "P2_1/c", "property": "Bader charges", "method": {"name": "r²SCAN, with Bader's analysis of the density", "program": "our DFT code", "known_error": "In our tests on over 100 crystals, our DFT code's and VASP's mean charges of an element differed by 0.01 e in the median, and by about 0.3 e at most, in perchlorates, where our DFT code's match a calculation with all the electrons."}, "notes": ["Sites are numbered by element in the order of the structure's list, and are given only where an element's atoms differ by 0.05 e or more.", "A Bader charge is not an oxidation state: in a salt it's usually smaller, and in an alloy it also counts how the atoms share the space.", "Our own script averages the atoms' charges, and gives any maximum of the density on a bond between two like atoms of a non-metal or metalloid to those atoms.", "The values leave out spin–orbit coupling.", "The remaining notes are on the crystal's structure and ground state.", "The gap in r²SCAN is typically 20 to 30% too narrow, by our tests."], "values": {"mean_charges_e": {"Hf": 2.78, "B": 2.44, "O": -1.53}, "charges_of_unlike_sites_e": {"O1": -1.49, "O2": -1.46, "O3": -1.55, "O4": -1.58, "O5": -1.58}, "mean_basin_volumes_Å3": {"Hf": 9.8, "B": 1.1, "O": 11.2}}, "structure": {"cell": {"a": 4.384, "b": 6.906, "c": 8.97, "beta": 90.72}, "sites": [["Hf", "4e", 0.0012, 0.1123, 0.1707], ["B", "4e", 0.4643, 0.0869, 0.6664], ["B", "4e", 0.4727, 0.7293, 0.5764], ["O", "4e", 0.2132, 0.5903, 0.8206], ["O", "4e", 0.2315, 0.5971, 0.532], ["O", "4e", 0.3051, 0.1551, 0.8082], ["O", "4e", 0.3294, 0.6047, 0.1503], ["O", "4e", 0.3471, 0.2217, 0.5547]], "relaxed_in": "r²SCAN", "starting_structure": "a calculated one from the Materials Project"}, "ground_state": {"method": "r²SCAN", "program": "our DFT code", "energy_above_hull_meV_per_atom": 0, "magnetic_order": "none"}, "run_times": {"this_property": ["Our DFT code, r²SCAN single point with Bader charges (32 atoms, 144 k-points): 19 s on 16 vCPUs (AMD EPYC)."]}}